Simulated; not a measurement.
{"formula": "CsFeO2", "space_group": "Fd-3m", "property": "electric field gradients and quadrupole couplings", "method": {"name": "r²SCAN+U (U = 2.5 eV on Fe)", "program": "dft", "known_error": "In our tests on 74 crystals, none a known magnet or with a U, 83 quadrupole couplings lay typically 10% from the measured ones, but small ones can be far off, and in four salts with nearly degenerate d orbitals Fe's Mössbauer splittings were mostly 1.6 to 3 times too large."}, "notes": ["The gradients are for atoms at rest. Vzz is the tensor's principal value of largest size. A coupling is the size of eQVzz/h, for the isotope's tabulated quadrupole moment Q (Stone, IAEA, INDC(NDS)-0833, 2021).", "The gradients are those of the magnetic state, whose order, uneven filling of the orbitals or slight distortion can give a site a gradient or an asymmetry that the structure's symmetry forbids. Where it makes a site's atoms differ, the largest is given. An NQR line leaves out the hyperfine field of that order, which would split it.", "The remaining notes are on the crystal's structure and ground state.", "A real form can lie above another if it is made at high pressure or temperature. DFT can also misrank two forms, as r²SCAN puts rutile above anatase, and hcp Co above bcc.", "In our tests on oxides, the gap in r²SCAN with a U missed measured ones by 0.5 eV on average, and was about as often too wide as too narrow.", "r²SCAN+U can choose the wrong magnetic order, or give one to a crystal that really has none."], "values": {"sites": {"Cs": {"Vzz_1e21_V_per_m2": 0.0}, "Fe": {"Vzz_1e21_V_per_m2": 0.0}, "O": {"Vzz_1e21_V_per_m2": 4.22, "asymmetry": 0.0, "Vzz_axis": "along ⟨111⟩ (towards a neighbouring Fe)", "isotope": "17O", "quadrupole_coupling_size_MHz": 2.61, "highest_NQR_line_MHz": 0.784}}}, "structure": {"origin_choice": 2, "cell": {"a": 8.538}, "sites": [["Cs", "8a", 0.125, 0.125, 0.125], ["Fe", "8b", 0.375, 0.375, 0.375], ["O", "16d", 0.5, 0.5, 0.5]], "relaxed_in": "r²SCAN+U (U = 2.5 eV on Fe)", "starting_structure": "a calculated one from the Materials Project"}, "ground_state": {"method": "r²SCAN+U", "program": "dft", "energy_above_hull_meV_per_atom": 23, "magnetic_order": "antiferromagnetic"}, "notes_on_the_results": {"notes": ["Among the atoms of O, Vzz lies along 4 different directions.", "By Löwdin's projections, O's p orbital along the axis of Vzz holds 1.64 electrons, and the two across it 1.74 each on average. These counts move charge from anions to cations, so they compare only between sites with like neighbours, and to about 0.03 electron. In our tests an imbalance of under 0.2 electron followed the gradient poorly.", "The remaining notes are on the crystal's structure and ground state.", "The crystal lies 23 meV per atom above another structure of this formula, one from the Materials Project in space group Pbca."]}, "run_times": {"this_property": ["r²SCAN+U single point with electric field gradients (8 atoms, 6×6×6 k-mesh, spin-polarised): 16 s on 4 vCPUs (AMD EPYC).", "r²SCAN+U single point (8 atoms, 6×6×6 k-mesh, spin-polarised): 23 s on 4 vCPUs (AMD EPYC).", "Together these used 2.6 vCPU-minutes."]}}